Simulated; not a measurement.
{"material": "amorphous SiO₂/largely crystalline HfO₂ with an oxide layer of 50% La and 50% Pr", "family": "dipole layers between amorphous silica and largely crystalline hafnia", "design": {"dopant": "Pr", "codopant": "La", "share": 50}, "added_cations_1e14_per_cm2": {"La": 3.63, "Pr": 3.63}, "method": "Learned potentials made this structure. NEP89 quenched the two films, and PET-MAD relaxed them, and then, with every mass set to 25 u, melted the middle of the stack at 5000 K, held it at 3200 K for 4.5 ps, cooled it to 1400 K in 9 ps and then to 100 K, and relaxed it. r²SCAN in our DFT code at 500 eV (PAW, Γ point, dipole correction) then relaxed it for up to 12 steps, towards 0.12 eV/Å. Atoms tagged 0 stayed where the potentials put them, and those tagged 2 moved as one body. The undoped stacks' and crystalline oxides' values were calculated beforehand in our DFT code, with the same PAW files. A threshold shift is the vacuum step of a blank, which is the same stack with a layer of HfO₂, less this stack's. The learned potential is poor for open 4f shells, so it melted La in place of Pr, and only the DFT relaxation tells the two apart. There Pr is trivalent, with its 4f electrons held in the core, so their levels are left out of the gap.", "check_against_measurements": "This method missed its check: for six elements, differences between mean shifts were 0.32 V off, where 0.25 was allowed and predicting no change gives 0.44. That supports a large change's direction, and not its size. The other quantities are unchecked. No measured shift was compared for Pr.", "limits": "There is no silicon channel, gate metal or fixed charge, and the layer was put at the interface by hand. The potentials have no explicit long-range electrostatics. PET-MAD's energies favour large dipoles more than r²SCAN's do, so it probably exaggerates differences between layers. The slab's free faces can set its gap. The melt's height is fixed by an assumed volume for each oxide, which the added thickness mostly repeats.", "note": "This is one small glass. Its step scatters from glass to glass by 0.6 to 1.2 V, depending on the layer, so only the mean of many is a prediction. A state's shares are as our DFT code divides it among the atoms, and another division would give other shares.", "caution": "Some of these results are doubtful; see the notes after them.", "zero_of_the_shifts": "The blank only adds HfO₂ to HfO₂, which should shift nothing, yet its vacuum step lies 0.26 ± 0.05 V from that of the stack with no layer, for an unknown cause. So the zero of these shifts is unsure by about that much, and those from the blank were mostly more negative than the measured ones.", "threshold_shift_of_all_cells_V": {"mean": -0.665, "standard_error": 0.074, "cells": 126, "mean_from_the_stack_with_no_layer": -0.4}, "r2SCAN": {"vacuum_step_hafnia_less_silica_eV": -0.256, "slab_gap_eV": 4.247, "highest_filled_state_shares": {"O": 0.95, "Si": 0.01, "Hf": 0.03, "La": 0.01, "Pr": 0.01}, "lowest_empty_state_shares": {"O": 0.44, "Si": 0.1, "Hf": 0.01, "La": 0.43, "Pr": 0.02}, "threshold_shift_V": -1.206, "largest_force_left_eV_per_angstrom": 0.083, "dopants": {"La": {"effective_coordination_number": 4.46, "oxygen_bond_angstrom": 2.374, "share_of_its_oxygens_on_Si": 0.75, "share_of_its_oxygens_on_Hf": 0.19}, "Pr": {"effective_coordination_number": 5.69, "oxygen_bond_angstrom": 2.444, "share_of_its_oxygens_on_Si": 0.48, "share_of_its_oxygens_on_Hf": 0.52}}, "Si_O_Si_bridges": 39, "oxygens_on_one_Si": 18, "O_O_bonds": 0}, "structure_from_the_learned_potentials": {"cell_angstrom": [10.5, 10.5, 29.0], "elements": "O Si O O O O O O O O O O O Si Si Si O O Si Si O O O O Si Si O Si Si O Si O Si O O O O Si O Si Si O O O Si O O O O O Si O O O O O O O Si O Si O Si O O Si Si Si Si O O O Hf O O Hf Hf O O O O O O O O O O O O Hf O O O Hf O Hf O O O O O O Hf O Hf O O Hf Hf Hf O O Hf O O O Hf Hf O O O O Hf O Hf Hf O Hf O Hf O Hf O O Hf Hf O O O Hf O O O Hf O La La O O Pr O O Pr Pr O O O Pr O O O La O La", "tags": "01100111000100001100110111110001100100111000001010010110000111100011001111121122222111212221111211212221112211212222112211212122112221122211121211111111111111111111", "positions_angstrom": [[9.02, 7.674, 5.899], [8.35, 8.189, 12.091], [6.032, 1.159, 14.911], [6.569, 7.898, 8.509], [5.704, 0.952, 7.55], [4.942, 7.977, 14.846], [9.706, 8.15, 12.889], [2.726, 4.654, 9.258], [7.184, 9.766, 5.961], [5.627, 4.313, 5.333], [6.888, 3.154, 7.217], [1.454, 3.498, 11.21], [9.786, 10.264, 5.858], [10.114, 6.482, 6.237], [3.222, 9.884, 6.179], [6.782, 3.162, 5.589], [3.194, 6.329, 16.879], [1.535, 6.429, 19.05], [4.653, 4.762, 6.598], [9.652, 3.538, 5.873], [5.822, 6.276, 10.311], [0.876, 5.981, 10.526], [3.261, 10.345, 7.731], [5.82, 2.566, 9.588], [6.253, 5.921, 11.879], [2.231, 6.194, 9.627], [2.513, 1.946, 9.236], [2.168, 5.071, 16.67], [9.175, 4.836, 8.495], [6.327, 1.685, 5.099], [5.993, 0.391, 6.026], [7.211, 10.272, 9.98], [4.739, 2.147, 14.916], [0.166, 2.249, 5.732], [3.303, 5.57, 6.174], [8.87, 1.288, 11.892], [5.41, 5.811, 7.564], [2.508, 6.942, 6.591], [3.658, 1.886, 13.665], [5.126, 1.927, 10.918], [7.781, 8.904, 9.242], [2.224, 7.022, 8.183], [3.272, 8.268, 6.098], [9.987, 6.098, 7.829], [8.67, 9.215, 6.389], [1.891, 0.118, 5.558], [8.516, 8.102, 10.432], [4.352, 3.371, 7.435], [6.386, 1.57, 11.891], [10.084, 5.055, 5.426], [0.534, 0.724, 6.261], [9.687, 4.212, 9.884], [1.067, 7.062, 5.879], [3.91, 1.902, 16.286], [3.957, 3.115, 11.14], [8.748, 9.251, 8.011], [8.274, 3.358, 5.017], [9.363, 3.619, 7.456], [5.638, 2.512, 8.024], [4.32, 0.568, 10.814], [7.578, 0.442, 11.532], [5.159, 3.734, 14.678], [0.173, 4.611, 11.106], [4.597, 10.316, 5.459], [0.81, 0.624, 7.89], [6.348, 6.304, 8.764], [2.658, 3.278, 10.104], [4.082, 7.613, 13.52], [2.168, 0.381, 8.78], [7.698, 5.417, 8.759], [2.098, 9.907, 10.037], [3.233, 6.975, 10.562], [0.14, 7.781, 18.382], [7.116, 7.618, 16.617], [7.034, 8.717, 20.304], [1.936, 0.673, 23.55], [1.92, 10.267, 19.787], [8.62, 0.899, 17.952], [3.684, 7.072, 23.982], [3.684, 9.878, 23.922], [7.183, 9.88, 23.93], [7.186, 1.822, 23.98], [3.685, 4.629, 23.928], [9.887, 2.662, 15.58], [7.168, 5.954, 20.111], [1.303, 10.076, 14.432], [8.925, 4.676, 21.974], [7.16, 0.786, 20.153], [8.934, 7.397, 22.166], [8.934, 0.675, 23.552], [5.433, 9.924, 21.969], [7.378, 6.936, 12.429], [0.159, 0.73, 19.878], [5.396, 10.076, 19.844], [5.519, 6.197, 18.242], [1.935, 5.923, 23.554], [7.212, 3.43, 20.302], [5.586, 0.844, 18.1], [8.924, 9.924, 21.968], [0.587, 5.601, 16.539], [7.183, 4.631, 23.936], [5.434, 4.675, 21.973], [5.436, 0.674, 23.554], [5.508, 3.444, 18.262], [5.446, 4.81, 19.798], [2.4, 4.289, 15.293], [3.685, 1.82, 23.98], [0.186, 3.26, 22.454], [9.447, 4.317, 16.451], [2.052, 4.713, 19.881], [1.932, 4.671, 21.972], [3.714, 8.741, 20.343], [3.687, 8.509, 22.451], [1.936, 2.145, 22.163], [5.435, 7.396, 22.169], [1.932, 9.92, 21.967], [3.574, 7.416, 18.685], [8.817, 4.744, 19.853], [0.183, 9.879, 23.92], [0.186, 7.072, 23.98], [0.178, 8.704, 20.25], [0.181, 3.947, 20.246], [0.186, 8.508, 22.45], [2.39, 3.988, 17.931], [7.185, 3.265, 22.457], [8.956, 10.255, 19.835], [7.186, 7.073, 23.983], [3.686, 3.26, 22.454], [9.157, 6.266, 18.53], [7.154, 2.096, 18.628], [0.187, 1.82, 23.979], [8.934, 5.926, 23.557], [5.437, 2.147, 22.168], [3.767, 5.966, 20.073], [7.247, 7.452, 18.675], [5.436, 5.924, 23.558], [8.935, 2.148, 22.166], [0.184, 4.63, 23.925], [7.46, 9.552, 12.403], [3.754, 2.141, 18.263], [3.68, 3.429, 20.22], [1.935, 7.394, 22.165], [1.997, 1.094, 18.068], [7.184, 8.514, 22.454], [8.523, 3.676, 18.109], [8.187, 3.2, 13.303], [4.275, 8.873, 10.149], [5.268, 8.731, 18.268], [8.013, 4.837, 15.281], [0.332, 0.629, 16.588], [0.086, 8.697, 16.576], [9.983, 4.568, 12.526], [6.066, 9.68, 16.165], [3.254, 4.396, 13.324], [2.698, 6.838, 13.832], [4.931, 6.308, 12.81], [3.887, 8.896, 12.541], [5.826, 5.837, 15.918], [3.73, 0.786, 19.886], [2.059, 8.846, 18.334], [8.808, 8.804, 18.473], [0.642, 7.808, 14.603], [6.648, 4.413, 12.101], [2.355, 0.273, 12.662]]}, "structure_after_r2SCAN": {"cell_angstrom": [10.5, 10.5, 29.0], "elements": "O Si O O O O O O O O O O O Si Si Si O O Si Si O O O O Si Si O Si Si O Si O Si O O O O Si O Si Si O O O Si O O O O O Si O O O O O O O Si O Si O Si O O Si Si Si Si O O O Hf O O Hf Hf O O O O O O O O O O O O Hf O O O Hf O Hf O O O O O O Hf O Hf O O Hf Hf Hf O O Hf O O O Hf Hf O O O O Hf O Hf Hf O Hf O Hf O Hf O O Hf Hf O O O Hf O O O Hf O La La O O Pr O O Pr Pr O O O Pr O O O La O La", "tags": "01100111000100001100110111110001100100111000001010010110000111100011001111121122222111212221111211212221112211212222112211212122112221122211121211111111111111111111", "positions_angstrom": [[9.02, 7.674, 5.899], [8.325, 8.11, 12.011], [6.272, 1.276, 14.712], [6.569, 7.898, 8.509], [5.704, 0.952, 7.55], [4.896, 8.01, 14.698], [9.7, 8.152, 12.753], [2.634, 4.642, 9.175], [7.184, 9.766, 5.961], [5.627, 4.313, 5.333], [6.888, 3.154, 7.217], [1.46, 3.518, 11.195], [9.786, 10.264, 5.858], [10.114, 6.482, 6.237], [3.222, 9.884, 6.179], [6.782, 3.162, 5.589], [3.224, 5.952, 16.445], [1.54, 6.077, 18.688], [4.653, 4.762, 6.598], [9.652, 3.538, 5.873], [5.819, 6.271, 10.294], [0.853, 5.985, 10.526], [3.261, 10.345, 7.731], [5.862, 2.562, 9.58], [6.283, 5.834, 11.824], [2.201, 6.177, 9.616], [2.461, 1.951, 9.19], [2.106, 4.777, 16.236], [9.175, 4.836, 8.495], [6.327, 1.685, 5.099], [5.993, 0.391, 6.026], [7.159, 10.213, 9.94], [4.852, 2.077, 14.647], [0.166, 2.249, 5.732], [3.303, 5.57, 6.174], [8.841, 1.125, 11.851], [5.41, 5.811, 7.564], [2.508, 6.942, 6.591], [3.912, 1.816, 13.292], [5.104, 1.902, 10.876], [7.77, 8.877, 9.216], [2.224, 7.022, 8.183], [3.272, 8.268, 6.098], [9.987, 6.098, 7.829], [8.67, 9.215, 6.389], [1.891, 0.118, 5.558], [8.5, 8.036, 10.367], [4.352, 3.371, 7.435], [6.352, 1.467, 11.83], [10.084, 5.055, 5.426], [0.534, 0.724, 6.261], [9.704, 4.192, 9.862], [1.067, 7.062, 5.879], [3.924, 1.652, 15.894], [3.947, 3.126, 10.998], [8.748, 9.251, 8.011], [8.274, 3.358, 5.017], [9.363, 3.619, 7.456], [5.638, 2.512, 8.024], [4.307, 0.558, 10.61], [7.522, 0.336, 11.489], [5.1, 3.706, 14.527], [0.149, 4.608, 11.111], [4.597, 10.316, 5.459], [0.81, 0.624, 7.89], [6.348, 6.304, 8.764], [2.612, 3.282, 10.04], [4.075, 7.6, 13.374], [2.168, 0.381, 8.78], [7.698, 5.417, 8.759], [2.063, 9.893, 10.02], [3.26, 6.889, 10.537], [0.127, 7.375, 17.958], [7.194, 7.447, 16.279], [6.962, 8.376, 19.913], [1.884, 0.299, 23.125], [1.846, 9.856, 19.302], [8.218, 0.277, 17.287], [3.633, 6.698, 23.557], [3.633, 9.505, 23.498], [7.132, 9.507, 23.505], [7.135, 1.448, 23.556], [3.634, 4.256, 23.503], [9.772, 2.558, 15.288], [7.162, 5.573, 19.662], [1.238, 10.017, 14.251], [8.874, 4.302, 21.549], [7.113, 0.429, 19.71], [8.882, 7.023, 21.741], [8.883, 0.301, 23.128], [5.382, 9.55, 21.544], [7.451, 6.797, 12.376], [-0.016, 0.272, 19.042], [5.297, 9.724, 19.456], [5.49, 5.813, 17.809], [1.884, 5.55, 23.13], [7.156, 3.048, 19.89], [5.44, 0.482, 17.73], [8.872, 9.551, 21.543], [0.596, 5.521, 16.176], [7.131, 4.258, 23.511], [5.382, 4.302, 21.548], [5.385, 0.3, 23.129], [5.48, 3.053, 17.881], [5.422, 4.427, 19.377], [2.166, 3.986, 14.852], [3.633, 1.446, 23.555], [0.134, 2.886, 22.029], [9.398, 4.224, 16.238], [2.003, 4.339, 19.461], [1.881, 4.298, 21.547], [3.658, 8.359, 19.917], [3.635, 8.136, 22.026], [1.884, 1.771, 21.738], [5.384, 7.023, 21.744], [1.881, 9.546, 21.542], [3.55, 7.029, 18.278], [8.778, 4.31, 19.443], [0.131, 9.505, 23.495], [0.134, 6.698, 23.555], [0.212, 8.348, 19.851], [0.148, 3.528, 19.844], [0.134, 8.135, 22.025], [2.264, 3.67, 17.485], [7.134, 2.891, 22.032], [8.829, 9.793, 19.424], [7.135, 6.699, 23.558], [3.634, 2.887, 22.029], [9.206, 5.702, 18.007], [7.069, 1.728, 18.181], [0.135, 1.446, 23.554], [8.882, 5.552, 23.132], [5.386, 1.773, 21.743], [3.751, 5.573, 19.65], [7.112, 7.113, 18.29], [5.385, 5.551, 23.133], [8.884, 1.775, 21.741], [0.132, 4.256, 23.5], [7.367, 9.425, 12.336], [3.683, 1.775, 17.875], [3.62, 3.051, 19.775], [1.884, 7.02, 21.74], [2.0, 0.703, 17.638], [7.133, 8.14, 22.029], [8.57, 3.147, 17.757], [8.145, 3.016, 13.283], [4.265, 8.832, 10.054], [5.28, 8.355, 17.902], [7.932, 4.699, 15.117], [0.102, 0.452, 16.339], [-0.045, 8.518, 16.31], [9.916, 4.551, 12.496], [6.258, 9.608, 15.919], [3.356, 4.371, 13.078], [2.723, 6.758, 13.624], [4.996, 6.281, 12.779], [3.885, 8.87, 12.389], [5.788, 5.811, 15.488], [3.63, 0.405, 19.52], [2.053, 8.433, 17.883], [8.798, 8.24, 18.24], [0.656, 7.679, 14.378], [6.555, 4.304, 12.027], [2.331, 0.279, 12.558]]}, "notes_on_the_results": {"known_limit": "Where our DFT code holds a lanthanide's 4f shell in the core, it uses pslibrary's PAW files with an added f projector. That projector was set by agreement with VASP, so a repeat in VASP isn't wholly independent. "}, "run_times": ["melt and quench of 2 cells with the learned potential PET-MAD, 64 runs (164 atoms): 2,612 to 6,873 s each on 4 vCPUs (AMD EPYC, Intel Xeon).", "r²SCAN relaxation in our DFT code, 126 runs (164 atoms): 172 to 1,145 s each on 16 vCPUs (AMD EPYC, Intel Xeon).", "HSE06 single point in our DFT code, 4 runs (164 atoms): 485 to 807 s each on 16 vCPUs (AMD EPYC, Intel Xeon)."]}